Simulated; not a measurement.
{"molecule": "Ni(CO)3(SMe2)", "what": "The cross section and rate for the ionisation of tricarbonyl(dimethyl sulfide)nickel by electrons, with its polarisability, in the gas", "formula": "C5H6NiO3S", "ligands": {"CO": "carbonyl", "SMe2": "dimethyl sulfide"}, "about": "Each species is calculated as one molecule in vacuum, in its lowest form found. Molecules are chosen to fill series, and some have never been made.", "series": ["The ions of M(CO)3(SMe2), in the gas", "The ions of Ni(CO)3L (L neutral), in the gas"], "method": {"structure": "The lowest form found of the neutral, a singlet, from starts that the learned potential OrbMol-v2 proposed. It was relaxed in ωB97X-D3(BJ), in PySCF.", "cross_section": "The binary-encounter-Bethe (BEB) model of Kim and Rudd (Phys. Rev. A 50, 3954), a formula with no fitted constant, on the binding and kinetic energies of Hartree–Fock orbitals from PySCF 2.15.1. Those are in def2-TZVP. The level with the largest share (73%) of the orbital that ωB97X-D3(BJ)'s ion lacks is moved to ωB97M-V's vertical ionisation energy, as is any that lies above that, and the others keep Hartree–Fock's energies, which are often too deep. The rates depend strongly on those levels, so they're rougher than the peak. It's the total over all the ions that a collision gives, but leaves out excitation followed by autoionisation. Orbitals of like energies are listed together. Atoms beyond Ne have that basis uncontracted, and SBKJC core potentials, after Huo and Kim (Chem. Phys. Lett. 319, 576). Ionisation from those cores is left out.", "on_G₀W₀'s_levels": "The same sum, on ωB97X-D3(BJ)'s orbitals in that basis, with their binding energies from PySCF's G₀W₀ (density-fitted, by analytic continuation), and with no level moved. Each estimates a band of the photoelectron spectrum, without spin–orbit coupling, though beyond about 20 eV a real band often breaks up into satellites. Levels that DFT puts deeper than 40 eV only keep DFT's energies, and are marked so. A level's make-up is Löwdin's, in the free atoms' orbitals.", "dipole_and_polarisability": "ωB97M-V without its VV10 term, in PySCF, with all electrons in x2c-TZVPPall and diffuse functions. The polarisability is the electronic part alone, from the dipole in small static fields."}, "checks_against_measurements": ["On 1 measured peak cross section of a transition metal's compound, BEB on Hartree–Fock's levels is off by 0.30 Å² (2.0%), but that is too few to judge. BEB on G₀W₀'s levels is off by 9.7%.", "The rates, and the cross sections away from the peak, aren't checked.", "On 23 measured first photoelectron bands of transition metals' compounds (mostly closed shells), G₀W₀ is off by a mean of 0.25 eV (2.6%) and at most 0.7 eV, which passes the limit of 5% that was set beforehand. Their deeper levels aren't checked.", "On 16 measured polarisabilities (of hydrides, halides, three metallocenes and OsO4), ωB97M-V is off by a mean of 0.31 Å³ (3.6%), which passes the limit of 6% that was set beforehand, as do its trends. It had no case like this one, so this counts as unchecked."], "doubts": ["Some of these results are doubtful; see the notes after them."], "vertical_ionisation_energy_eV": {"ωB97M-V": 7.39, "PBE0-D3(BJ)": 7.48, "r²SCAN-D4": 7.8, "B2GP-PLYP-D3(BJ)": 9.52}, "Hartree–Fock_orbitals_[binding_eV,kinetic_eV,electrons]": [[9.0, 108.8, 2, "moved to the ionisation energy"], [9.6, 162.3, 4], [11.1, 120.5, 2], [11.6, 202.2, 2], [11.9, 163.8, 2], [13.4, 56.2, 2], [14.2, 31.2, 2], [15.9, 27.5, 2], [16.3, 30.3, 2], [16.7, 72.0, 2], [16.9, 55.4, 6], [17.0, 49.7, 10], [17.3, 40.5, 2], [18.2, 46.3, 2], [21.6, 69.2, 6], [22.7, 25.9, 2], [26.4, 34.0, 2], [29.8, 22.1, 2], [40.7, 77.6, 6], [84.9, 125.7, 6], [130.7, 66.3, 2], [308.2, 436.1, 10], [561.7, 794.4, 6]], "BEB_cross_section_Å²": {"8 eV": 0.063, "10 eV": 0.314, "12 eV": 0.738, "15 eV": 1.64, "20 eV": 4.43, "30 eV": 10.3, "50 eV": 16.2, "70 eV": 18.3, "100 eV": 18.9, "200 eV": 16.6, "500 eV": 10.6, "1000 eV": 6.7}, "its_peak": {"eV": 96, "Å²": 19.0}, "BEB_rate_coefficient_for_Maxwellian_electrons_m³_per_s": {"kT = 2 eV": {"value": 4.4e-16, "with_the_methods'_highest_and_lowest_ionisation_energies": [2.3e-16, 4.4e-16]}, "kT = 3 eV": {"value": 2.9e-15, "with_the_methods'_highest_and_lowest_ionisation_energies": [2e-15, 2.9e-15]}, "kT = 5 eV": {"value": 1.8e-14, "with_the_methods'_highest_and_lowest_ionisation_energies": [1.5e-14, 1.8e-14]}, "kT = 10 eV": {"value": 1e-13, "with_the_methods'_highest_and_lowest_ionisation_energies": [9.6e-14, 1e-13]}}, "on_G₀W₀'s_levels": {"G₀W₀_levels_[binding_eV,kinetic_eV,electrons,make-up]": [[7.6, 126.1, 2, "44% Ni 3d, 30% S 3p"], [7.7, 168.2, 4, "63% Ni 3d"], [8.5, 202.5, 2, "87% Ni 3d"], [8.6, 181.1, 2, "75% Ni 3d"], [10.0, 97.2, 2, "45% S 3p, 38% Ni 3d"], [12.3, 46.7, 2, "44% S 3p, 22% C 2p"], [13.5, 30.7, 2, "55% C 2p, 22% H 1s"], [14.3, 75.6, 4, "30% C 2s, 26% C 2p"], [14.9, 28.5, 2, "59% C 2p, 36% H 1s"], [15.2, 35.7, 2, "47% C 2p"], [15.5, 50.5, 8, "53% O 2p, 34% C 2p"], [15.5, 55.0, 4, "67% O 2p, 30% C 2p"], [15.7, 41.6, 2, "41% C 2p, 32% O 2p"], [15.9, 34.5, 2, "47% C 2p, 20% O 2p"], [16.2, 43.1, 2, "32% C 2p, 28% O 2p"], [18.6, 72.0, 4, "55% O 2p, 20% O 2s"], [18.8, 61.2, 2, "37% O 2p, 26% C 2s"], [20.3, 26.7, 2, "29% S 3s, 24% H 1s"], [23.4, 34.9, 2, "53% C 2s, 35% H 1s"], [25.7, 21.7, 2, "38% S 3s, 32% C 2s"], [34.5, 78.8, 6, "58% O 2s"], [73.4, 125.6, 6, "99% Ni 3p", "DFT's"], [114.3, 66.1, 2, "97% Ni 3s", "DFT's"], [281.9, 435.5, 10, "99% C 1s", "DFT's"], [525.0, 793.7, 6, "100% O 1s", "DFT's"]], "BEB_cross_section_Å²": {"8 eV": 0.0729, "10 eV": 0.658, "12 eV": 1.4, "15 eV": 2.71, "20 eV": 6.86, "30 eV": 13.8, "50 eV": 20.3, "70 eV": 22.4, "100 eV": 22.8, "200 eV": 19.6, "500 eV": 12.5, "1000 eV": 7.83}, "its_peak": {"eV": 90, "Å²": 22.9}, "BEB_rate_coefficient_for_Maxwellian_electrons_m³_per_s": {"kT = 2 eV": 7.9e-16, "kT = 3 eV": 4.8e-15, "kT = 5 eV": 2.7e-14, "kT = 10 eV": 1.4e-13}, "agreement": "Its first level, at 7.61 eV, is 3% above ωB97M-V's vertical ionisation energy without its spin–orbit shift. Its peak is 21% above that on Hartree–Fock's levels, and its rate at kT = 3 eV is 69% above theirs."}, "in_ωB97M-V": {"dipole_moment_D": 3.82, "mean_polarisability_Å³": 18.0}, "atoms_in_ωB97X-D3(BJ)_Å": "Ni 0.000 0.000 0.000; C -0.751 -0.838 1.423; O -1.217 -1.350 2.330; C -0.926 1.480 -0.493; O -1.502 2.420 -0.787; C 1.776 0.299 0.201; O 2.901 0.470 0.309; C 0.955 -2.820 -1.370; S -0.150 -1.462 -1.761; C 0.766 -0.708 -3.107; H 0.529 -3.347 -0.506; H 1.952 -2.442 -1.101; H 1.027 -3.514 -2.220; H 1.769 -0.408 -2.771; H 0.840 -1.401 -3.958; H 0.211 0.188 -3.415", "notes_on_the_results": {"doubts": ["The double hybrid lies 1.72 eV outside the other functionals' range for the vertical ionisation energy. Either side may be wrong, as where one determinant describes a species badly."]}, "run_times": ["ωB97X-D3(BJ) relaxations of a neutral species, with its vibrations, and its single points in four functionals and with spin–orbit coupling, and its ions at that structure, its Hartree–Fock orbitals and its dipole in small fields, in PySCF (16 atoms): 1,777 s on 8 vCPUs (AMD EPYC).", "ωB97X-D3(BJ) single points of a neutral and its cation, with the neutral's Hartree–Fock orbitals and G0W0 levels, in PySCF (16 atoms): 320 s on 8 vCPUs (AMD EPYC)."]}